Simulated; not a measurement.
{"formula": "Li2B10H10", "space_group": "P6_422", "property": "surface energy and band edges", "of": {"face": "(1 0 -1 1)", "termination": "H (out of BH4), with half a plane of H at 0.80 Å, B at 1.18 Å, LiH at 1.28 Å, BH3 (out of BH4) at 1.71 Å and B at 1.91 Å beneath it as cut"}, "method": {"name": "r²SCAN on a slab, with HSE06 for the band edges that are marked so", "program": "dft", "known_error": "In our tests on ten faces, ionisation energies were on average 0.4 eV off in HSE06 and 0.8 in r²SCAN, and up to 1.1 and 1.7 too low (MgO), and seven faces' affinities 0.3 and 0.4 eV off on average, and up to 0.9 and 1.2; the surface energy is untested."}, "notes": ["The band edges are the crystal's own, and leave out the face's states in the gap.", "The cut isn't flat, but goes round some atoms.", "The cut breaks 7.2 Li–H (2.03 to 2.19 Å) bonds per nm², for the two new faces together.", "The slab is bare and stoichiometric. A learned potential (PET-OMat) chose its cut and starting positions, from which r²SCAN relaxed it, with its middle held. A reconstruction may have been missed.", "The remaining notes are on the crystal's structure and ground state.", "The gap in r²SCAN is typically 20 to 30% too narrow, by our tests."], "caution": "Some of these results are doubtful; see the notes after them.", "structure": {"cell": {"a": 7.033, "c": 14.694}, "sites": [["Li", "6f", 0.5, 0, 0.2446], ["B", "6i", 0.3486, 0.6972, 0], ["B", "12k", 0.1215, 0.4902, 0.2517], ["B", "12k", 0.1245, 0.3925, 0.3668], ["H", "6i", 0.2504, 0.5008, 0], ["H", "12k", 0.0886, 0.2711, 0.6033], ["H", "12k", 0.1931, 0.4626, 0.1823]], "relaxed_in": "r²SCAN", "starting_structure": "a measured one, of the deuterated compound, from the Crystallography Open Database", "slab": {"atoms": 198, "thickness_A": 16.9, "surface_cell": {"a": 7.03, "b": 16.29, "gamma": 77.5}}}, "values": {"surface_energy_J_per_m2": 0.13, "ionisation_energy_eV": 6.88, "electron_affinity_eV": 1.57, "ionisation_energy_hse06_eV": 7.32, "electron_affinity_hse06_eV": 1.31, "gap_at_face_eV": 5.02, "filled_surface_states_above_valence_top_eV": 0.29, "tensile_surface_stress_averaged_over_directions_N_per_m": 0.0, "outer_atoms_move_out_from_slab_middle_A": {"H": 0.06}}, "ground_state": {"method": "r²SCAN", "program": "dft", "energy_above_hull_meV_per_atom": 63, "magnetic_order": "none"}, "notes_on_the_results": {"notes": ["The face is weakly bound and r²SCAN lacks long-range dispersion forces, so its surface energy may be too low."]}, "run_times": {"this_property": ["The learned potential PET-OMat, first guess at the structure, which DFT may not use (66 atoms): 14 s on 4 vCPUs (AMD EPYC).", "The learned potential PET-OMat, screening and relaxations of candidate slabs, 5 runs: from 32 s (at most 128 atoms) to 13 min (at most 200 atoms, 6 faces) on 16 vCPUs (AMD EPYC), summing to 25 min.", "r²SCAN relaxation in a fixed cell, 6 runs (cell with vacuum): from 19 s (66 atoms, 9 k-points, 5 steps) to 81 s (198 atoms, 6 k-points, 6 steps) on 16 vCPUs (Intel Xeon), summing to 4.3 min.", "r²SCAN single point, 9 runs: from 11 s (66 atoms, 9 k-points, cell with vacuum) to 68 s (198 atoms, 9 k-points, cell with vacuum) on 16 vCPUs (Intel Xeon), summing to 5.2 min.", "r²SCAN single point, 3 runs (66 atoms): from 21 s (4 k-points, cell with vacuum) to 49 s (24 k-points) on 4 vCPUs (Intel Xeon), summing to 93 s.", "r²SCAN single point with band energies, 3 runs (cell with vacuum): from 63 s (132 atoms, 9 k-points, bands at 13 k-points) to 2.4 min (198 atoms, 9 k-points, bands at 15 k-points) on 16 vCPUs (Intel Xeon), summing to 5.8 min.", "r²SCAN single point with band energies (66 atoms, 18 k-points, bands at 1 k-point): 25 s on 4 vCPUs (Intel Xeon).", "HSE06 single point with band energies (66 atoms, 18 k-points, bands at 2 k-points): 72 s on 16 vCPUs (Intel Xeon).", "HSE06 single point, 2 runs (cell with vacuum): 63 s (66 atoms, 4 k-points) and 78 s (132 atoms, 2 k-points) on 16 vCPUs (Intel Xeon).", "Together these used 12 vCPU-hours.", "These runs were for 3 cuts of its faces together."]}}